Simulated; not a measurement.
{"formula": "Ca2FeRuB2", "space_group": "P-4m2", "property": "electric field gradients and quadrupole couplings", "method": {"name": "r²SCAN+rVV10", "program": "dft", "known_error": "In our tests on 74 crystals, none a known magnet or with a U, 83 quadrupole couplings lay typically 10% from the measured ones, but small ones can be far off, and in four salts with nearly degenerate d orbitals Fe's Mössbauer splittings were mostly 1.6 to 3 times too large."}, "notes": ["The gradients are for atoms at rest. Vzz is the tensor's principal value of largest size. A coupling is the size of eQVzz/h, for the isotope's tabulated quadrupole moment Q (Stone, IAEA, INDC(NDS)-0833, 2021).", "The gradients are those of the magnetic state, whose order, uneven filling of the orbitals or slight distortion can give a site a gradient or an asymmetry that the structure's symmetry forbids. Where it makes a site's atoms differ, the largest is given. An NQR line leaves out the hyperfine field of that order, which would split it.", "The remaining notes are on the crystal's structure and ground state.", "r²SCAN puts the magnetic metals Cr, Fe and Co too low in energy beside many of their compounds, so one that has been made can seem unstable, most of all where that element is among its competing phases.", "r²SCAN+rVV10 can give a metal moments that are too large, or that the real one lacks, and can choose the wrong order."], "caution": "Some of these results are doubtful; see the notes after them.", "values": {"sites": {"Ca": {"Vzz_1e21_V_per_m2": -2.7, "asymmetry": 0.13, "isotope": "43Ca", "quadrupole_coupling_size_MHz": 2.66, "highest_NQR_line_MHz": 0.57}, "Fe": {"Vzz_1e21_V_per_m2": 6.86, "asymmetry": 0.0}, "Ru": {"Vzz_1e21_V_per_m2": 11.4, "asymmetry": 0.0, "isotope": "101Ru", "quadrupole_coupling_size_MHz": 127, "highest_NQR_line_MHz": 38.1}, "B": {"Vzz_1e21_V_per_m2": 1.18, "asymmetry": 0.24, "Vzz_axis": "along c", "isotope": "11B", "quadrupole_coupling_size_MHz": 1.15, "highest_NQR_line_MHz": 0.582}}}, "structure": {"cell": {"a": 3.715, "c": 8.16}, "sites": [["Ca", "2g", 0, 0.5, 0.3001], ["Fe", "1a", 0, 0, 0], ["Ru", "1b", 0.5, 0.5, 0], ["B", "2g", 0, 0.5, 0.8871]], "relaxed_in": "r²SCAN+rVV10", "starting_structure": "a calculated one, made by putting other elements into a structure from the Materials Project or the Crystallography Open Database and relaxing it with the learned potential PET-OMat"}, "ground_state": {"method": "r²SCAN+rVV10", "program": "dft", "energy_above_hull_meV_per_atom": 55, "magnetic_order": "ferromagnetic"}, "notes_on_the_results": {"notes": ["By Löwdin's projections, B's p orbital along the axis of Vzz holds 0.85 electrons, and the two across it 0.93 each on average. These counts move charge from anions to cations, so they compare only between sites with like neighbours, and to about 0.03 electron. In our tests an imbalance of under 0.2 electron followed the gradient poorly.", "At Ca, Fe and Ru, a coarser mesh of k-points may change the gradient by up to a quarter, or by 0.04 × 10²¹ V/m² where it is small."]}, "run_times": {"this_property": ["r²SCAN+rVV10 single point with electric field gradients, 2 runs (6 atoms, spin-polarised): 58 s (1,620 k-points) and 73 s (3,388 k-points) on 16 vCPUs (Intel Xeon).", "r²SCAN+rVV10 single point (6 atoms, 784 k-points, spin-polarised): 3.1 min on 4 vCPUs (Intel Xeon).", "Together these used 47 vCPU-minutes."]}}